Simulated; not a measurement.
{"material": "amorphous SiO₂/largely crystalline HfO₂ with an oxide layer of 50% Li and 50% P", "family": "dipole layers between amorphous silica and largely crystalline hafnia", "design": {"dopant": "Li", "codopant": "P", "share": 50}, "added_cations_1e14_per_cm2": {"Li": 3.63, "P": 3.63}, "method": "Learned potentials made this structure. NEP89 quenched the two films, and PET-MAD relaxed them, and then, with every mass set to 25 u, melted the middle of the stack at 5000 K, held it at 3200 K for 4.5 ps, cooled it to 1400 K in 9 ps and then to 100 K, and relaxed it. r²SCAN at 500 eV (PAW, Γ point, dipole correction) then relaxed it for up to 12 steps, towards 0.12 eV/Å. Atoms tagged 0 stayed where the potentials put them, and those tagged 2 moved as one body. The undoped stacks' and crystalline oxides' values were calculated beforehand in the DFT code, with the same PAW files. A threshold shift is the vacuum step of a blank, which is the same stack with a layer of HfO₂, less this stack's. In trials with P alone, no chain of bonds joined the silica to the hafnia in 3 of 16 cells. The shift of such a cell is that of two separate faces with the oxide between them, and not of a bonded gate stack.", "check_against_measurements": "This method missed its check: for six elements, differences between mean shifts were 0.32 V off, where 0.25 was allowed and predicting no change gives 0.44. That supports a large change's direction, and not its size. The other quantities are unchecked. No measured shift was compared for Li. No measured shift was compared for P.", "limits": "There is no silicon channel, gate metal or fixed charge, and the layer was put at the interface by hand. The potentials have no explicit long-range electrostatics. PET-MAD's energies favour large dipoles more than r²SCAN's do, so it probably exaggerates differences between layers. The slab's free faces can set its gap. The melt's height is fixed by an assumed volume for each oxide, which the added thickness mostly repeats.", "note": "This is one small glass. Its step scatters from glass to glass by 0.6 to 1.2 V, depending on the layer, so only the mean of many is a prediction. A state's shares are as the DFT code divides it among the atoms, and another division would give other shares.", "zero_of_the_shifts": "The blank only adds HfO₂ to HfO₂, which should shift nothing, yet its vacuum step lies 0.26 ± 0.05 V from that of the stack with no layer, for an unknown cause. So the zero of these shifts is unsure by about that much, and those from the blank were mostly more negative than the measured ones.", "threshold_shift_of_all_cells_V": {"mean": -0.717, "standard_error": 0.1, "cells": 127, "mean_from_the_stack_with_no_layer": -0.445}, "r2SCAN": {"vacuum_step_hafnia_less_silica_eV": -0.263, "slab_gap_eV": 4.215, "highest_filled_state_shares": {"Si": 0.0, "O": 0.95, "Hf": 0.03, "Li": 0.02, "P": 0.0}, "lowest_empty_state_shares": {"Si": 0.0, "O": 0.38, "Hf": 0.61, "Li": 0.0, "P": 0.01}, "threshold_shift_V": -0.133, "largest_force_left_eV_per_angstrom": 0.081, "dopants": {"Li": {"effective_coordination_number": 3.37, "oxygen_bond_angstrom": 1.944, "share_of_its_oxygens_on_Si": 0.15, "share_of_its_oxygens_on_Hf": 0.85}, "P": {"effective_coordination_number": 3.96, "oxygen_bond_angstrom": 1.539, "share_of_its_oxygens_on_Si": 0.12, "share_of_its_oxygens_on_Hf": 0.81}}, "Si_O_Si_bridges": 45, "oxygens_on_one_Si": 6, "O_O_bonds": 0}, "structure_from_the_learned_potentials": {"cell_angstrom": [10.5, 10.5, 30.0], "elements": "Si O O Si Si Si Si O O Si Si O Si O O O O O O Si O O Si O O O O Si O Si O Si O O O O O O Si O O O Si O Si O Si Si O Si O Si Si O O Si O O O O O O O Si O Si O O O O O O O O O O Hf O O O O O O Hf Hf O Hf Hf Hf Hf O Hf O O Hf Hf Hf O O O O O O Hf Hf O O O O O O O Hf O O Hf O O O O O Hf O Hf O O O O O O O Hf O Hf O Hf Hf O O O Hf O Hf Hf O O Li O O O Li Li O O O O P O O O Li P P P", "tags": "11100111110010101000110110011010100010101011100001110010100110110111010111121121121111111211121121112122112111212211122121112212122112112111221111111111111111111111", "positions_angstrom": [[0.044, 1.113, 12.655], [4.275, 4.297, 11.007], [3.122, 8.188, 11.393], [3.596, 3.694, 6.667], [5.059, 10.08, 8.487], [7.879, 6.197, 13.597], [2.089, 6.087, 13.964], [9.784, 10.237, 12.299], [9.511, 2.374, 12.55], [1.722, 7.43, 11.381], [6.963, 6.134, 8.254], [6.933, 4.547, 8.545], [9.767, 9.368, 10.932], [4.485, 0.013, 5.276], [5.499, 3.76, 13.472], [4.47, 0.942, 7.791], [1.356, 1.167, 11.691], [0.477, 1.61, 7.934], [4.698, 9.013, 7.339], [1.615, 8.083, 7.126], [1.551, 2.334, 16.096], [10.159, 5.805, 9.385], [4.222, 6.594, 6.62], [0.142, 4.394, 11.485], [8.141, 3.735, 10.759], [10.227, 4.294, 7.276], [6.672, 10.283, 8.653], [4.278, 9.285, 11.317], [3.256, 2.626, 12.731], [5.058, 1.201, 6.273], [6.963, 6.042, 14.909], [3.952, 9.093, 5.875], [9.918, 10.436, 9.729], [4.401, 7.62, 5.339], [2.312, 8.982, 5.916], [0.42, 6.954, 7.053], [1.334, 7.005, 12.887], [8.428, 6.353, 7.552], [4.332, 3.237, 9.736], [5.656, 6.439, 7.362], [0.511, 8.336, 10.835], [4.059, 3.789, 8.214], [2.934, 1.501, 11.622], [3.314, 2.031, 10.147], [7.264, 3.274, 9.471], [4.502, 2.638, 5.823], [7.608, 0.792, 7.754], [0.862, 3.185, 7.751], [8.03, 2.126, 8.626], [7.006, 7.743, 11.048], [3.247, 5.204, 13.289], [0.822, 4.97, 10.142], [9.959, 5.845, 7.792], [2.048, 3.235, 6.651], [8.367, 8.588, 10.898], [10.395, 0.1, 8.188], [6.769, 7.0, 9.627], [1.39, 3.783, 9.178], [3.802, 5.15, 6.018], [4.231, 9.74, 9.772], [3.89, 0.224, 12.046], [8.996, 0.065, 7.325], [8.674, 4.805, 13.202], [4.137, 4.004, 12.633], [0.916, 9.347, 7.927], [9.193, 3.853, 11.979], [5.837, 2.628, 9.865], [5.781, 8.72, 11.513], [6.688, 1.162, 6.438], [1.934, 6.071, 10.516], [2.917, 7.122, 7.534], [7.146, 6.642, 12.23], [9.209, 10.006, 20.17], [3.951, 10.383, 20.796], [9.573, 0.693, 16.823], [6.785, 0.233, 24.724], [5.96, 3.042, 15.317], [6.441, 2.17, 17.412], [8.715, 6.009, 23.083], [9.722, 5.417, 19.812], [1.355, 3.62, 20.186], [9.979, 3.969, 22.342], [3.846, 3.1, 15.541], [7.417, 0.675, 16.349], [3.014, 0.706, 19.113], [7.896, 2.371, 15.33], [10.127, 0.593, 18.783], [5.178, 6.602, 20.208], [0.296, 2.417, 21.386], [5.313, 5.809, 23.593], [6.636, 8.375, 20.352], [5.578, 2.346, 21.884], [5.807, 0.977, 15.174], [3.626, 9.401, 23.551], [6.044, 10.392, 19.837], [10.393, 5.926, 21.687], [7.652, 7.587, 22.377], [9.592, 4.336, 17.132], [8.066, 9.058, 15.717], [10.499, 9.104, 15.075], [6.697, 4.811, 24.567], [0.972, 5.297, 14.811], [0.417, 7.51, 22.847], [5.545, 9.852, 23.533], [6.061, 6.521, 16.714], [4.016, 2.446, 20.387], [7.459, 2.676, 22.634], [6.333, 6.076, 21.814], [6.812, 4.504, 19.374], [3.861, 7.395, 21.359], [2.037, 2.472, 22.468], [4.805, 7.008, 18.285], [2.789, 0.544, 22.296], [6.111, 7.88, 23.703], [7.547, 6.932, 17.939], [0.938, 0.247, 15.878], [4.087, 4.931, 19.754], [6.431, 0.265, 21.916], [4.671, 4.096, 22.57], [7.457, 10.033, 18.309], [3.559, 6.541, 24.095], [2.905, 4.096, 21.266], [9.061, 7.586, 20.905], [8.361, 8.323, 19.075], [8.594, 9.267, 22.995], [9.938, 0.801, 22.438], [1.413, 0.58, 17.854], [8.95, 2.396, 24.673], [5.607, 4.576, 16.878], [1.886, 5.635, 22.061], [4.506, 1.287, 23.12], [8.72, 4.108, 18.904], [4.711, 10.455, 18.376], [8.227, 0.925, 23.554], [2.309, 4.516, 17.042], [10.235, 9.283, 21.813], [8.352, 4.052, 23.768], [1.477, 6.801, 18.13], [1.286, 0.731, 20.405], [9.494, 2.339, 19.575], [2.509, 7.668, 22.851], [1.504, 9.599, 22.599], [5.379, 3.268, 18.731], [0.487, 5.604, 16.696], [10.451, 8.778, 18.345], [1.027, 7.857, 20.409], [4.687, 0.242, 13.888], [6.371, 1.891, 19.987], [4.114, 8.915, 13.764], [2.489, 9.001, 18.74], [9.669, 2.735, 14.971], [3.196, 5.773, 18.234], [8.944, 7.451, 13.935], [0.45, 1.168, 14.198], [2.716, 9.556, 15.761], [4.802, 8.123, 16.024], [2.759, 3.096, 16.593], [2.771, 7.129, 15.07], [9.687, 7.113, 16.26], [3.418, 2.467, 17.887], [4.118, 8.728, 17.762], [3.618, 8.473, 15.091], [1.269, 8.12, 18.925], [9.269, 8.222, 15.268]]}, "structure_after_r2SCAN": {"cell_angstrom": [10.5, 10.5, 30.0], "elements": "Si O O Si Si Si Si O O Si Si O Si O O O O O O Si O O Si O O O O Si O Si O Si O O O O O O Si O O O Si O Si O Si Si O Si O Si Si O O Si O O O O O O O Si O Si O O O O O O O O O O Hf O O O O O O Hf Hf O Hf Hf Hf Hf O Hf O O Hf Hf Hf O O O O O O Hf Hf O O O O O O O Hf O O Hf O O O O O Hf O Hf O O O O O O O Hf O Hf O Hf Hf O O O Hf O Hf Hf O O Li O O O Li Li O O O O P O O O Li P P P", "tags": "11100111110010101000110110011010100010101011100001110010100110110111010111121121121111111211121121112122112111212211122121112212122112112111221111111111111111111111", "positions_angstrom": [[0.071, 1.04, 12.715], [4.374, 4.226, 11.016], [3.249, 8.078, 11.361], [3.596, 3.694, 6.667], [5.059, 10.08, 8.487], [7.954, 6.11, 13.536], [2.299, 5.929, 13.941], [9.828, 10.161, 12.319], [9.549, 2.272, 12.467], [1.828, 7.36, 11.395], [6.963, 6.134, 8.254], [6.933, 4.547, 8.545], [9.855, 9.319, 10.943], [4.485, 0.013, 5.276], [5.69, 3.54, 13.438], [4.47, 0.942, 7.791], [1.428, 1.09, 11.805], [0.477, 1.61, 7.934], [4.698, 9.013, 7.339], [1.615, 8.083, 7.126], [1.79, 2.023, 16.087], [10.166, 5.812, 9.385], [4.222, 6.594, 6.62], [0.148, 4.359, 11.468], [8.144, 3.699, 10.748], [10.227, 4.294, 7.276], [6.672, 10.283, 8.653], [4.348, 9.227, 11.293], [3.366, 2.562, 12.757], [5.058, 1.201, 6.273], [7.052, 5.972, 14.849], [3.952, 9.093, 5.875], [9.977, 10.402, 9.743], [4.401, 7.62, 5.339], [2.312, 8.982, 5.916], [0.42, 6.954, 7.053], [1.523, 6.867, 12.896], [8.428, 6.353, 7.552], [4.343, 3.187, 9.729], [5.656, 6.439, 7.362], [0.628, 8.314, 10.902], [4.059, 3.789, 8.214], [2.998, 1.43, 11.677], [3.337, 1.979, 10.188], [7.26, 3.266, 9.464], [4.502, 2.638, 5.823], [7.608, 0.792, 7.754], [0.862, 3.185, 7.751], [8.03, 2.126, 8.626], [7.082, 7.724, 11.03], [3.54, 5.13, 13.323], [0.819, 4.959, 10.14], [9.959, 5.845, 7.792], [2.048, 3.235, 6.651], [8.475, 8.506, 10.856], [10.395, 0.1, 8.188], [6.778, 7.002, 9.615], [1.39, 3.783, 9.178], [3.802, 5.15, 6.018], [4.237, 9.734, 9.772], [3.935, 0.119, 12.091], [8.996, 0.065, 7.325], [8.682, 4.695, 13.169], [4.325, 3.882, 12.638], [0.916, 9.347, 7.927], [9.22, 3.76, 11.957], [5.846, 2.57, 9.811], [5.882, 8.742, 11.469], [6.688, 1.162, 6.438], [1.97, 6.022, 10.49], [2.917, 7.122, 7.534], [7.2, 6.618, 12.203], [9.414, 9.527, 20.192], [4.158, 9.93, 20.782], [9.769, 0.377, 16.841], [6.995, -0.281, 24.728], [6.186, 2.719, 15.256], [6.572, 1.713, 17.392], [8.925, 5.495, 23.088], [9.962, 4.916, 19.806], [1.585, 3.095, 20.187], [10.189, 3.455, 22.347], [4.107, 2.692, 15.545], [7.634, 0.338, 16.312], [3.207, 0.31, 19.1], [8.121, 2.12, 15.422], [10.326, 0.122, 18.785], [5.382, 6.171, 20.215], [0.508, 1.909, 21.399], [5.522, 5.296, 23.598], [6.828, 7.9, 20.339], [5.782, 1.844, 21.904], [6.112, 0.652, 15.042], [3.835, 8.887, 23.556], [6.246, 9.941, 19.828], [10.599, 5.411, 21.707], [7.861, 7.074, 22.382], [9.94, 3.94, 17.038], [8.308, 8.773, 15.712], [10.72, 8.853, 15.017], [6.907, 4.297, 24.572], [1.23, 5.016, 14.724], [0.627, 6.996, 22.852], [5.755, 9.338, 23.538], [6.236, 6.178, 16.698], [4.227, 1.964, 20.38], [7.669, 2.162, 22.639], [6.52, 5.577, 21.8], [7.132, 4.006, 19.288], [4.051, 6.935, 21.344], [2.247, 1.958, 22.473], [4.99, 6.589, 18.29], [2.999, 0.03, 22.301], [6.32, 7.366, 23.708], [7.767, 6.537, 17.883], [1.119, 0.014, 15.842], [4.346, 4.464, 19.773], [6.64, -0.249, 21.921], [4.881, 3.582, 22.575], [7.682, 9.606, 18.324], [3.768, 6.027, 24.1], [3.125, 3.588, 21.266], [9.26, 7.078, 20.904], [8.556, 7.879, 19.092], [8.804, 8.753, 23.0], [10.148, 0.287, 22.443], [1.604, 0.218, 17.83], [9.16, 1.882, 24.678], [5.9, 4.218, 16.803], [2.096, 5.121, 22.066], [4.715, 0.773, 23.125], [9.027, 3.637, 18.817], [4.903, 10.05, 18.378], [8.437, 0.411, 23.559], [2.589, 4.195, 16.98], [10.448, 8.778, 21.816], [8.561, 3.538, 23.773], [1.686, 6.394, 18.123], [1.486, 0.232, 20.4], [9.714, 1.878, 19.568], [2.718, 7.154, 22.856], [1.714, 9.085, 22.604], [5.63, 2.819, 18.742], [0.754, 5.298, 16.602], [10.647, 8.356, 18.335], [1.234, 7.431, 20.391], [4.962, -0.1, 13.836], [6.578, 1.428, 20.003], [4.333, 8.61, 13.766], [2.676, 8.605, 18.712], [9.923, 2.548, 15.419], [3.41, 5.353, 18.267], [9.117, 7.27, 13.856], [0.412, 1.051, 14.276], [2.92, 9.395, 15.684], [4.935, 7.853, 16.074], [3.017, 2.754, 16.59], [2.874, 6.953, 15.111], [9.942, 6.8, 16.144], [3.629, 2.118, 17.895], [4.313, 8.31, 17.815], [3.8, 8.25, 15.106], [1.469, 7.713, 18.912], [9.501, 7.959, 15.214]]}, "run_times": ["melt and quench of 2 cells with the learned potential PET-MAD, 64 runs (164 atoms): 2,331 to 5,961 s each on 4 vCPUs (AMD EPYC, Intel Xeon).", "r²SCAN relaxation, 128 runs (164 atoms): 110 to 1,378 s each on 16 vCPUs (AMD EPYC, Intel Xeon).", "HSE06 single point, 4 runs (164 atoms): 411 to 694 s each on 16 vCPUs (AMD EPYC, Intel Xeon)."]}